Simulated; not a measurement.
{"formula": "Y3Au2Si4", "space_group": "C2/m", "property": "electric field gradients and quadrupole couplings", "method": {"name": "r²SCAN", "program": "dft", "known_error": "These runs use's own PAW data, which differ from the ground state's."}, "notes": ["The gradients are for atoms at rest. Vzz is the tensor's principal value of largest size. A coupling is the size of eQVzz/h, for the isotope's tabulated quadrupole moment Q (Stone, IAEA, INDC(NDS)-0833, 2021). A site's number counts its element's sites in the structure's order.", "Spin–orbit coupling is left out, which can move the gradients at and beside Au. In our tests it moved some heavy elements' by next to nothing, and Bi's in Bi₂Se₃ by over half."], "caution": "Some of these results are doubtful; see the notes after them.", "values": {"sites": {"Y1": {"Vzz_1e21_V_per_m2": 1.81, "asymmetry": 0.69}, "Y2": {"Vzz_1e21_V_per_m2": -1.57, "asymmetry": 0.55}, "Au": {"Vzz_1e21_V_per_m2": 22.2, "asymmetry": 0.19, "Vzz_axis": "at 89° to its shortest bond (to Si)", "isotope": "197Au", "quadrupole_coupling_size_MHz": 294, "highest_NQR_line_MHz": 148}, "Si1": {"Vzz_1e21_V_per_m2": 0.84, "asymmetry": 0.95}, "Si2": {"Vzz_1e21_V_per_m2": 3.11, "asymmetry": 0.17}}}, "structure": {"cell": {"a": 10.805, "b": 4.189, "c": 8.185, "beta": 101.46}, "sites": [["Y", "2a", 0, 0, 0], ["Y", "4i", 0.3357, 0, 0.3288], ["Au", "4i", 0.3883, 0, 0.7205], ["Si", "4i", 0.0545, 0, 0.3912], ["Si", "4i", 0.2765, 0, 0.9466]], "relaxed_in": "r²SCAN", "starting_structure": "a calculated one from the Open Quantum Materials Database"}, "ground_state": {"method": "r²SCAN", "program": "dft", "energy_above_hull_meV_per_atom": 0, "magnetic_order": "none"}, "notes_on_the_results": {"notes": ["By Löwdin's projections in the DFT code, Au's d orbitals hold 9.51 electrons, and dxy + dx²−y² − (dxz + dyz)/2 − dz² is −0.09, with z along the axis of Vzz. These counts move charge from anions to cations, so they compare only between sites with like neighbours, and to about 0.03 electron. A positive imbalance makes Vzz more positive, but uneven p orbitals, which aren't counted, often outweigh it.", "The gradient at Au is less sure than the known error says. Those of linear gold(I) were 11 to 38% too small, and those of square-planar gold(III) up to 1.9 mm/s off, most of all where the measured one is near zero.", "At Y1, Y2, Si1 and Si2, a coarser mesh of k-points may change the gradient by up to a quarter, or by 0.04 × 10²¹ V/m² where it is small.", "Where the asymmetry is near 1, Vzz's sign and axis say little."]}, "run_times": {"this_property": ["r²SCAN single point with electric field gradients (9 atoms, 2,430 k-points): 51 s on 16 vCPUs (Intel Xeon).", "r²SCAN single point with electric field gradients on a coarser k-mesh as a check (9 atoms, 1,176 k-points): 69 s on 4 vCPUs (Intel Xeon).", "r²SCAN single point (9 atoms, 480 k-points): 9 s on 16 vCPUs (AMD EPYC).", "Together these used 21 vCPU-minutes."]}}